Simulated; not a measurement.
{"formula": "Ca2Fe2O7", "space_group": "Imma", "property": "plasma frequency and Fermi velocity", "method": {"name": "r²SCAN+U (U = 2.5 eV on Fe)", "program": "The DFT code and BoltzTraP2 26.3.1", "known_error": "In our tests on 28 metals, its plasma frequencies missed the measured ones by 13% in the median and were mostly too high, most of all in the magnets Fe and FeSn, at 1.7 and 2.6 times the measured."}, "notes": ["BoltzTraP2 interpolated the bands from 1099 irreducible k-points. The sums over the Fermi surface are at 300 K, without spin–orbit coupling, averaged over magnetic domains. The plasma frequency is Drude's, unscreened. All electrons are taken to have one mean free path λ, which isn't calculated. Correlations that make electrons heavier are left out.", "These figures depend on the U, and this method can leave a real Mott insulator metallic.", "These are the figures of the magnetic order that is given, and can change much with that order.", "The remaining notes are on the crystal's structure and ground state.", "r²SCAN+U can choose the wrong magnetic order, or give one to a crystal that really has none."], "caution": "The crystal's structure or ground state is in some doubt; see the notes after the results.", "structure": {"cell": {"a": 6.95, "b": 9.746, "c": 7.17}, "sites": [["Ca", "4a", 0, 0, 0], ["Ca", "4c", 0.25, 0.25, 0.25], ["Fe", "4b", 0, 0, 0.5], ["Fe", "4d", 0.25, 0.25, 0.75], ["O", "4e", 0, 0.25, 0.8482], ["O", "8h", 0, 0.091, 0.2796], ["O", "16j", 0.2032, 0.1192, 0.5666]], "relaxed_in": "r²SCAN+U (U = 2.5 eV on Fe)", "starting_structure": "a guess, made by putting other elements into another crystal's structure, and relaxing or resizing it with learned potentials"}, "values": {"plasma_frequency_eV": 1.22, "rms_fermi_velocity_1e5_m_per_s": 1.94, "resistivity_times_mean_free_path_1e-16_ohm_m2": 77.2, "lowest_plasma_frequency_eV": 0.97, "highest_plasma_frequency_eV": 1.46, "resistivity_times_mean_free_path_along_best_axis_1e-16_ohm_m2": 67.8, "resistivity_times_mean_free_path_along_worst_axis_1e-16_ohm_m2": 95.2}, "ground_state": {"method": "r²SCAN+U", "program": "dft", "energy_above_hull_meV_per_atom": 135, "magnetic_order": "antiferromagnetic", "kind_of_order_is_decided_in_this_method": false}, "notes_on_the_results": {"notes": ["The plasma frequency is 1.46 eV along a, 1.17 along b and 0.97 along c, with a root mean square of 1.22. On their own k-mesh, these sums have 0.17 states per eV and atom at the Fermi level.", "The resistivity times λ is 67.8 × 10⁻¹⁶ Ω m² along a, 73.6 along b and 95.2 along c, with a harmonic mean of 77.2.", "The remaining notes are on the crystal's structure and ground state.", "The magnetic order is undecided, since the lowest states are too close to rank with confidence.", "In its magnetic order, a distortion shifts atoms by up to 0.02 Å, which is averaged out in the structure that is given.", "The crystal comes out as a metal with its U, which suits insulators: a U favours moments, and an order of charges or orbitals that would open a gap can be missed."]}, "run_times": {"this_property": ["r²SCAN+U single point with band energies, 6 runs (22 atoms, 7×7×7 k-mesh, spin-polarised): from 74 s (bands at 151 k-points) to 2.2 min (bands at 549 k-points) on 16 vCPUs (AMD EPYC), summing to 10 min.", "BoltzTraP2, band interpolation and Boltzmann transport, 3 runs (22 atoms, 12 bands): from 4 s (151 irreducible k-points) to 8 s (1,099 irreducible k-points) on 4 vCPUs, summing to 19 s.", "Together these used 2.7 vCPU-hours."]}}